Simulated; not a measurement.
{"formula": "Sn", "space_group": "P6/mmm", "property": "Mössbauer parameters", "of": {"nucleus": "119Sn"}, "method": {"name": "r²SCAN", "program": "dft", "known_error": "In our tests its isomer shifts missed 27 measured ones by 0.12 mm/s on average, and its splittings were typically a quarter off, and too large for tin(II)."}, "notes": ["The parameters are for atoms at rest. Velocities are for the γ ray of 23.87 keV. The splitting has the sign of eQVzz, for the excited level's tabulated quadrupole moment Q of −132 mb (Stone, IAEA, INDC(NDS)-0833, 2021).", "The isomer shift is against CaSnO₃ or SnO₂, from the density at the nucleus by a straight line that is fitted to the measured shifts of 27 sites. How well it ranks similar crystals hasn't been tested.", "Spin–orbit coupling is left out, which can move the gradients at and beside Sn. In our tests it moved some heavy elements' by next to nothing, and Bi's in Bi₂Se₃ by over half.", "The remaining notes are on the crystal's structure and ground state.", "r²SCAN puts grey tin, the reference for Sn, about 0.1 eV per atom too far below white tin, the metal (against the real difference in Mehl et al., arXiv:2010.07168). So a metal's formation energy can be about 0.1 eV too high for each Sn atom, as our fit to measured intermetallics also finds, with a wide scatter. That changes its energy above the hull only where elemental Sn is a competing phase."], "caution": "The crystal's structure or ground state is in some doubt; see the notes after the results.", "structure": {"cell": {"a": 3.241, "c": 3.025}, "sites": [["Sn", "1a", 0, 0, 0]], "relaxed_in": "r²SCAN", "starting_structure": "a calculated one from the Open Quantum Materials Database"}, "values": {"sites": {"Sn": {"isomer_shift_mm_per_s": 2.56, "quadrupole_splitting_mm_per_s": 0.69, "Vzz_1e21_V_per_m2": -8.27, "asymmetry": 0, "Vzz_axis": "along c (towards a neighbouring Sn)"}}}, "ground_state": {"method": "r²SCAN", "program": "dft", "energy_above_hull_meV_per_atom": 136, "magnetic_order": "none"}, "notes_on_the_results": {"notes": ["By Löwdin's projections, Sn's valence shell holds 1.57 s and 2.41 p electrons, of which the p orbital along the axis of Vzz holds 0.85 electrons, and the two across it 0.78 each on average. These counts move charge from anions to cations, so they compare only between sites with like neighbours, and to about 0.03 electron. In our tests an imbalance of under 0.2 electron followed the gradient poorly. In a few test crystals an s electron was worth about +3.6 mm/s of shift, and a p electron −0.4.", "The remaining notes are on the crystal's structure and ground state.", "Another structure of this formula, a measured one (COD 9008568) in space group Fd-3m, lies 135 meV per atom below the crystal."]}, "run_times": {"this_property": ["r²SCAN single point with electric field gradients, 2 runs (1 atom): 6 s (16,875 k-points) and 11 s (42,772 k-points) on 4 vCPUs (AMD EPYC).", "r²SCAN single point (1 atom, 8,800 k-points): 5 s on 4 vCPUs (AMD EPYC).", "Together these used 88 vCPU-seconds."]}}